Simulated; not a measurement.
{"formula": "CaMnOS", "space_group": "Cmc2_1", "property": "phonon spectrum", "method": {"name": "harmonic phonons by finite displacements in r²SCAN", "program": "The DFT code for the forces and phonopy 4.13 for the dynamical matrices, with our own scripts for the force constants, their interpolation and the sums", "known_error": "In our tests of r²SCAN on magnetic insulators, mostly with a U, the highest optical frequency at Γ, without any longitudinal shift, was typically 1% from the measured one and at worst 35% (17 crystals), and the entropy, which lacks the spins' part, up to 22% too low (4). Those tests had phonopy's usual interpolation, and not this one, which hasn't been tested against measurement. It's least sure for the softest sound waves, which it can make too stiff or too soft, and so for the displacements, above all in layers, chains or molecules."}, "notes": ["The force constants are from frozen waves at 8 distinct wavevectors, on a superlattice that is at least 7 Å across.", "Its magnetic state has less symmetry than its space group, as has any distortion that comes with it, which can split modes, and where it makes two kinds of one named point, the softer is listed.", "The LO–TO splitting is from Born charges and ε∞ found by perturbation theory with PBEsol+U, on the crystal as relaxed in PBEsol+U, with a U of 3.9 eV on Mn, so the longitudinal modes and the highest frequency are less sure than the rest.", "The optical frequencies at Γ are without the shift of the longitudinal modes.", "On a superlattice under 10 Å across the displacements may be off by 5% or more, since it has few of the long waves on which they rest.", "The sums over the modes are given whether or not the crystal survives to each temperature, and leave out anharmonicity, thermal expansion and the spins' part.", "An instability between the calculated wavevectors could be missed, as could a weak one to a uniform strain.", "The Debye temperature is that of a Debye spectrum with the same mean frequency, and can lie far from the usual one, which rests on the sound waves.", "Wavevectors q are in the reciprocal axes of the conventional cell. After ≡ comes the shortest equivalent one.", "The remaining notes are on the crystal's structure and ground state.", "r²SCAN can choose the wrong magnetic order, or give one to a crystal that really has none."], "caution": "The crystal's structure or ground state is in some doubt; see the notes after the results.", "structure": {"cell": {"a": 3.765, "b": 13.369, "c": 5.754}, "sites": [["Ca", "4a", 0, 0.1643, 0], ["Mn", "4a", 0, 0.4408, 0.0922], ["O", "4a", 0, 0.429, 0.4382], ["S", "4a", 0, 0.1675, 0.4936]], "relaxed_in": "r²SCAN", "starting_structure": "a calculated one from the Open Quantum Materials Database"}, "values": {"has_imaginary_modes": false, "highest_frequency_cm-1": 594, "optical_frequencies_at_gamma_cm-1": [79, 105, 107, 130, 158, 169, 173, 212, 223, 238, 255, 259, 263, 268, 274, 340, 342, 402, 436, 518, 543], "highest_longitudinal_frequency_at_gamma_cm-1": 594, "frequencies_at_zone_boundary_cm-1": {"q = (1, 0, 0) ≡ (0, 1, 0)": [59, 73, 76, 83, 125, 130, 140, 145, 147, 157, 186, 228, 246, 257, 259, 263, 271, 315, 339, 345, 416, 443, 526, 587], "q = (0, 0, 1/2)": [63, 63, 73, 73, 117, 117, 149, 149, 179, 179, 210, 210, 261, 261, 270, 270, 275, 275, 341, 341, 435, 435, 552, 552], "q = (1, 0, 1/2) ≡ (0, 1, 1/2)": [87, 87, 89, 89, 127, 127, 142, 142, 177, 177, 224, 224, 236, 236, 261, 261, 286, 286, 341, 341, 437, 437, 562, 562], "q = (1/2, 1/2, 0)": [89, 105, 107, 113, 125, 135, 144, 158, 170, 188, 218, 221, 254, 262, 264, 282, 298, 316, 371, 379, 386, 415, 513, 525], "q = (1/2, 1/2, 1/2)": [102, 102, 108, 108, 147, 147, 163, 163, 179, 179, 224, 224, 257, 257, 279, 279, 302, 302, 372, 372, 402, 402, 526, 526]}, "dispersion_cm-1": {"(ζ, 0, 0)": {"ζ = 0": [0, 0, 0, 79, 105, 107, 131, 159, 169, 173, 212, 223, 238, 255, 263, 268, 274, 289, 340, 402, 432, 436, 518, 543], "ζ = 1/4*": [70, 77, 101, 106, 108, 125, 154, 162, 182, 191, 199, 220, 229, 249, 265, 266, 283, 305, 356, 391, 416, 425, 515, 533], "ζ = 1/2*": [90, 104, 105, 113, 125, 132, 146, 158, 170, 189, 218, 221, 253, 263, 264, 282, 298, 316, 370, 379, 386, 415, 513, 525], "ζ = 3/4*": [71, 82, 88, 107, 114, 134, 140, 171, 188, 188, 212, 222, 242, 245, 264, 268, 288, 293, 362, 371, 401, 430, 518, 549], "ζ = 1": [59, 73, 76, 83, 125, 130, 140, 145, 147, 157, 186, 228, 246, 257, 259, 263, 271, 315, 339, 345, 416, 443, 526, 587]}, "(0, ζ, 0)": {"ζ = 0": [0, 0, 0, 79, 106, 107, 131, 158, 169, 175, 212, 227, 238, 259, 263, 268, 274, 308, 340, 342, 402, 454, 518, 594], "ζ = 1/4*": [19, 22, 37, 84, 103, 106, 131, 156, 168, 176, 206, 227, 240, 259, 263, 268, 272, 309, 340, 343, 404, 453, 519, 593], "ζ = 1/2*": [36, 44, 73, 91, 102, 102, 133, 153, 164, 180, 192, 227, 244, 259, 263, 266, 270, 312, 339, 344, 408, 450, 522, 591], "ζ = 3/4*": [50, 63, 80, 93, 108, 116, 137, 149, 156, 171, 185, 228, 246, 259, 260, 263, 271, 314, 339, 344, 414, 445, 525, 588], "ζ = 1": [59, 73, 76, 83, 125, 130, 140, 145, 147, 157, 186, 228, 246, 257, 259, 263, 271, 315, 339, 345, 416, 443, 526, 587]}, "(0, 0, ζ)": {"ζ = 0": [0, 0, 0, 79, 105, 107, 131, 158, 170, 173, 215, 223, 255, 256, 259, 263, 268, 303, 340, 342, 436, 442, 543, 557], "ζ = 1/8*": [19, 22, 44, 80, 104, 107, 133, 157, 166, 175, 217, 222, 255, 257, 260, 263, 269, 301, 340, 342, 436, 441, 544, 557], "ζ = 1/4*": [37, 42, 71, 91, 96, 110, 138, 155, 161, 182, 217, 219, 258, 260, 262, 263, 270, 296, 340, 342, 435, 439, 546, 556], "ζ = 3/8*": [52, 59, 70, 86, 114, 114, 144, 153, 164, 188, 211, 215, 261, 262, 264, 267, 271, 286, 340, 341, 435, 437, 549, 555], "ζ = 1/2": [63, 63, 73, 73, 117, 117, 149, 149, 179, 179, 210, 210, 261, 261, 270, 270, 275, 275, 341, 341, 435, 435, 552, 552]}}, "density_of_states": {"bin_width_cm-1": 40, "percent_of_modes": [0, 4, 16, 12, 11, 9, 17, 7, 3, 6, 7, 1, 1, 6, 1]}, "mean_frequency_cm-1": 249, "mean_frequency_by_element_cm-1": {"Ca": 199, "Mn": 179, "O": 392, "S": 226}, "debye_temperature_of_the_mean_frequency_K": 477, "widest_gap_cm-1": 59, "branch_groups": [{"branches": 18, "range_cm-1": [0, 316], "kinetic_energy_percent": {"S": 33, "Ca": 31, "Mn": 30}}, {"branches": 4, "range_cm-1": [339, 454], "kinetic_energy_percent": {"O": 80}}, {"branches": 2, "range_cm-1": [513, 594], "kinetic_energy_percent": {"O": 87, "Mn": 11}}], "zero_point_energy_meV_per_atom": 46.3, "vibrational_free_energy_meV_per_atom": {"50 K": 46, "100 K": 44, "200 K": 31, "298 K": 8, "600 K": -101, "1000 K": -303}, "vibrational_entropy_J_per_K_mol_atoms": {"50 K": 1.9, "100 K": 7.2, "200 K": 17.8, "298 K": 25.9, "600 K": 42.0, "1000 K": 54.5}, "isochoric_heat_capacity_J_per_K_mol_atoms": {"50 K": 4.4, "100 K": 11.4, "200 K": 18.9, "298 K": 21.7, "600 K": 24.0, "1000 K": 24.6}, "isochoric_specific_heat_at_298_K_J_per_g_K": 0.607, "mean_on_site_force_constant_N_per_m": {"Ca": 107, "Mn": 146, "O": 161, "S": 106}, "rms_displacement_along_one_axis_at_298_K_Å": {"Ca": 0.092, "Mn": 0.1, "O": 0.094, "S": 0.094}, "rms_displacement_along_one_axis_at_0_K_Å": {"Ca": 0.05, "Mn": 0.048, "O": 0.059, "S": 0.053}, "rms_displacement_by_axis_at_298_K_Å": {"Ca": {"a": 0.086, "b": 0.098, "c": 0.093}, "Mn": {"a": 0.102, "b": 0.095, "c": 0.103}, "O": {"a": 0.095, "b": 0.091, "c": 0.098}, "S": {"a": 0.088, "b": 0.1, "c": 0.092}}}, "ground_state": {"method": "r²SCAN", "program": "dft", "energy_above_hull_meV_per_atom": 0, "magnetic_order": "antiferromagnetic"}, "notes_on_the_results": {"notes": ["For the interpolation, each force constant, apart from the dipoles' part, which is summed by Ewald's method, is shared among its pair's periodic images, with weights that fall as the seventh power of their distance, and the shares are then adjusted to meet Born and Huang's conditions of rotational invariance and zero stress. That leaves the modes at the superlattice's own wavevectors as they were calculated.", "The zone's boundary is listed only where a wave doubles the cell. The softest mode there has 38% of its kinetic energy on Mn, 31% on Ca and 24% on S, and moves the atoms mostly along c.", "The forces are those of its calculated antiferromagnetic order at 0 K.", "The dispersion's lines are in the reciprocal axes of the conventional cell, and run from Γ up to the wave that doubles the primitive cell. A point with * is interpolated, which is least sure for the lowest branches, and can make a real mode imaginary, or an imaginary one real. At ζ = 0 the longitudinal modes have their shift for that direction. On a superlattice under 10 Å across, a low mode with * can be off by half or more, as one was in our test of HfVGe. The moments make some equivalent directions unlike. Each line is only one of those, and its indices don't say which.", "The remaining notes are on the crystal's structure and ground state.", "Without a U, the gap in r²SCAN of a compound with moments on an open d shell can be several times too narrow."]}, "run_times": {"this_property": ["r²SCAN single point, 109 runs (spin-polarised): from 7 s (16 atoms, 64 k-points) to 59 s (32 atoms, 32 k-points) on 16 vCPUs, summing to 51 min.", "PBEsol+U single point (16 atoms, 36 k-points, spin-polarised): 23 s on 4 vCPUs (Intel Xeon).", "PBEsol+U single point (16 atoms, 150 k-points, spin-polarised): 18 s on 16 vCPUs (Intel Xeon).", "PBEsol+U relaxation (16 atoms, 36 k-points, spin-polarised, 5 steps): 22 s on 16 vCPUs (Intel Xeon).", "PBEsol+U single point with band energies, 2 runs (16 atoms, 150 k-points, spin-polarised): 31 s (bands at 15 k-points) and 47 s (bands at 97 k-points) on 16 vCPUs (Intel Xeon).", "PBEsol+U DFPT permittivity and Born charges with their ground state (16 atoms, 54 k-points, further k-points of its own for the field's response, spin-polarised): 61 s on 16 vCPUs (Intel Xeon).", "phonopy, phonon spectrum and thermal properties from given force constants (8 atoms): 2 s on 4 vCPUs (Intel Xeon).", "phonopy, phonon spectrum and thermal properties from given force constants (8 atoms): 7 s on 1 vCPU (Intel Xeon).", "phonopy, phonon density of states from given force constants (8 atoms): 2 s on 1 vCPU (Intel Xeon).", "phonopy, phonon dispersion from given force constants (8 atoms): 1 s on 1 vCPU (Intel Xeon).", "Together these used 14 vCPU-hours."]}}